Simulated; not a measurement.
{"formula": "Cs4La3USe8", "space_group": "R-3m", "property": "Bader charges", "method": {"name": "r²SCAN+rVV10, with Bader's analysis of the density", "program": "our DFT code", "known_error": "In our tests on over 100 crystals, our DFT code's and VASP's mean charges of an element differed by 0.01 e in the median, and by about 0.3 e at most, in perchlorates, where our DFT code's match a calculation with all the electrons."}, "notes": ["A Bader charge is not an oxidation state: in a salt it's usually smaller, and in an alloy it also counts how the atoms share the space.", "Our own script averages the atoms' charges, and gives any maximum of the density on a bond between two like atoms of a non-metal or metalloid to those atoms.", "The values leave out spin–orbit coupling.", "The remaining notes are on the crystal's structure and ground state.", "A partly filled 5f shell has several states in r²SCAN, and a calculation can end in one that is up to 0.1 eV per atom above the lowest, with another gap and another ranking of the magnetic orders.", "The ground state's moments on uranium are the spins alone, without the orbital moments that spin–orbit coupling brings. The real moments on uranium, and their order, may be quite different, or they may vanish.", "r²SCAN puts the filled 5f levels of uranium too high and the empty ones too low, so the real gap may be much wider than r²SCAN's.", "The ground state's band edges weren't searched for again with spin–orbit coupling, so its gap with that may be too wide. The ground state's two gaps alone don't show whether spin–orbit coupling has inverted the bands.", "With spin–orbit coupling a gap in r²SCAN+rVV10 is usually too narrow, unless the bands are inverted, so it needn't be nearer the real one than the gap without.", "r²SCAN+rVV10 can choose the wrong magnetic order, or give one to a crystal that really has none."], "caution": "The crystal's structure or ground state is in some doubt; see the notes after the results.", "structure": {"cell": {"a": 8.864, "c": 24.965}, "sites": [["Cs", "3a", 0, 0, 0], ["Cs", "9e", 0.5, 0, 0], ["La", "9d", 0.5, 0, 0.5], ["U", "3b", 0, 0, 0.5], ["Se", "6c", 0, 0, 0.2313], ["Se", "18h", 0.1645, 0.8355, 0.5641]], "relaxed_in": "r²SCAN+rVV10", "starting_structure": "a calculated one from the Alexandria database"}, "values": {"mean_charges_e": {"Cs": 0.77, "La": 1.85, "U": 1.86, "Se": -1.31}, "mean_basin_volumes_Å3": {"Cs": 39.0, "La": 22.6, "U": 23.4, "Se": 39.9}}, "ground_state": {"method": "r²SCAN+rVV10", "program": "our DFT code", "energy_above_hull_meV_per_atom": 1, "magnetic_order": "antiferromagnetic", "kind_of_order_is_decided_in_this_method": false}, "notes_on_the_results": {"notes": ["The remaining notes are on the crystal's structure and ground state.", "The magnetic order is undecided, since the orders that were compared may have ended in different structures or states."]}, "run_times": {"this_property": ["Our DFT code, r²SCAN+rVV10 single point with Bader charges (32 atoms, 64 k-points, spin-polarised): 11 min on 16 vCPUs (Intel Xeon)."]}}